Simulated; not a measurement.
{"formula": "Li3YU2Te6", "space_group": "C2/m", "property": "band gap", "method": {"name": "HSE06, without phonons or spin–orbit coupling", "program": "dft", "known_error": "We have no test on such magnets, and in our tests on four magnetic dioxides of actinides HSE06 missed the measured gap by 0.3 eV on average."}, "notes": ["Whether the gap is direct is judged in the zone of the magnetic cell, which is twice as large as the crystal's primitive cell and folds its bands.", "Spin–orbit coupling, which is left out, splits the 5f bands of uranium, and may change this gap markedly.", "HSE06 with spin–orbit coupling isn't set up here for magnets.", "The remaining notes are on the crystal's structure and ground state.", "A partly filled 5f shell has several states in r²SCAN, and a calculation can end in one that is up to 0.1 eV per atom above the lowest, with another gap and another ranking of the magnetic orders.", "The ground state's moments on uranium are the spins alone, without the orbital moments that spin–orbit coupling brings. The real moments on uranium, and their order, may be quite different, or they may vanish.", "The ground state's band edges weren't searched for again with spin–orbit coupling, so its gap with that may be too wide. The ground state's two gaps alone don't show whether spin–orbit coupling has inverted the bands.", "r²SCAN+rVV10 can choose the wrong magnetic order, or give one to a crystal that really has none."], "structure": {"cell": {"a": 7.589, "b": 13.145, "c": 7.503, "beta": 109.7}, "sites": [["Li", "2a", 0, 0, 0], ["Li", "4g", 0, 0.3333, 0], ["Y", "2d", 0, 0.5, 0.5], ["U", "4h", 0, 0.1669, 0.5], ["Te", "4i", 0.2597, 0, 0.7594], ["Te", "8j", 0.2497, 0.1633, 0.2393]], "relaxed_in": "r²SCAN+rVV10", "starting_structure": "a calculated one from the Alexandria database"}, "values": {"band_gap_eV": 0.95, "gap_type": "indirect, but nearly direct", "least_direct_gap_eV": 0.97, "band_gap_with_spin_orbit_eV": null}, "ground_state": {"method": "r²SCAN+rVV10", "program": "dft", "energy_above_hull_meV_per_atom": 18, "band_gap_eV": 0.27, "band_gap_with_spin_orbit_eV": 0.09, "magnetic_order": "antiferromagnetic"}, "run_times": {"this_property": ["HSE06 single point with band energies, with its SCF unconverged, 2 runs (24 atoms, 12 k-points, bands at 7 k-points, spin-polarised): 5.1 to 7.7 min each on 32 vCPUs (Intel Xeon).", "PBEsol+U single point, 2 runs (24 atoms, 4 k-points, spin-polarised): 48 s to 8.3 min each on 4 vCPUs (Intel Xeon).", "PBEsol+U search for the lowest filling of the orbitals (24 atoms, 4 k-points, spin-polarised, light settings): 10 min on 4 vCPUs (Intel Xeon).", "HSE06 single point with band energies, 2 runs (24 atoms, 12 k-points, bands at 7 k-points, spin-polarised): 28 to 33 min each on 32 vCPUs (Intel Xeon).", "Together these used 41 vCPU-hours."]}}